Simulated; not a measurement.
{"formula": "MgBeSn2P4", "space_group": "I-4", "property": "self-trapping of a carrier as a small polaron", "of": {"carrier": "electron"}, "method": {"name": "r²SCAN supercell at one k-point, searched from several distortions in PBEsol, with the carrier's self-interaction avoided by taking its energy from an orbital of the distorted, neutral cell and its forces from a run with a twentieth of it", "program": "VASP 6.6.1, with our DFT code for the permittivities", "known_error": "In 34 cases in oxides and halides, of which only three were free holes, it agreed with measurement on whether a carrier traps itself."}, "notes": ["A starting distortion around a single atom was calculated for Sn, and for no other element.", "Only a few of the crystal's bonds and sites were distorted, so a trap elsewhere isn't ruled out.", "The values leave out spin–orbit coupling.", "The remaining notes are on the crystal's structure and ground state.", "The gap in r²SCAN is typically 20 to 30% too narrow, by our tests."], "structure": {"cell": {"a": 5.613, "c": 11.34}, "sites": [["Mg", "2a", 0, 0, 0], ["Be", "2c", 0, 0.5, 0.25], ["Sn", "2b", 0, 0, 0.5], ["Sn", "2d", 0, 0.5, 0.75], ["P", "8g", 0.2251, 0.2739, 0.1346]], "relaxed_in": "r²SCAN", "starting_structure": "a calculated one from the Open Quantum Materials Database"}, "values": {"trapping_energy_eV": 0.0}, "ground_state": {"method": "r²SCAN", "program": "our DFT code", "energy_above_hull_meV_per_atom": 30, "magnetic_order": "none"}, "notes_on_the_results": {"notes": ["The supercell has 48 atoms, and its images lie 10.5 Å apart. In that cell, at one mean-value k-point, away from Γ, VASP relaxed three starting distortions with PBEsol, in which none bound the electron, and then the likeliest of them with r²SCAN. In r²SCAN, at that k-point, the undistorted cell's lowest empty orbital is 48% on Sn, 41% on P and 9% on Be, counting only what lies within spheres about the atoms, which would miss much of it if it is s-like.", "No self-trapped electron was found. From the likeliest starting structure it spread too far to count as localised in both functionals, even when the forces that it exerts on the atoms were artificially increased. So the trapping energy is given as 0. A large polaron, wider than the cell, isn't ruled out."]}, "run_times": {"this_property": ["Our DFT code, r²SCAN single point (8 atoms, 4×4×4 k-mesh): 4 s on 4 vCPUs (AMD EPYC).", "Our DFT code, r²SCAN DFPT Γ-point phonons, permittivity and Born charges with their ground state (8 atoms, 75 k-points, further k-points of its own for the field's response): 62 s on 4 vCPUs (Intel Xeon Platinum 8488C)."]}}